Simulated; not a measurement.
{"formula": "CaLa3In4", "space_group": "P4/mmm", "property": "magnetic ground state among collinear orders", "method": {"name": "r²SCAN", "program": "dft", "known_error": "On metals with no moment on V to Ni or in an f shell in our tests, it told rightly whether a magnet has a net moment or is an antiferromagnet in 4 of 7, gave moments to 7 of 18 that have no magnetic order, and made weak magnets' moments several times too large. Its competing phases and elements may have used any of our builds. Put on one zero, their energies agreed within 0.13 meV per atom in nine of ten, but about one magnetic run in fifty ended in another state."}, "notes": ["The moments are spins alone, and a site's is that within a sphere whose radius is about 0.4 of its atom's shortest bond.", "A label such as La2 counts that element's sites, in the structure's order."], "caution": "Some of these results are doubtful; see the notes after them.", "structure": {"cell": {"a": 3.831, "c": 16.469}, "sites": [["Ca", "1a", 0, 0, 0], ["La", "1b", 0, 0, 0.5], ["La", "2g", 0, 0, 0.2426], ["In", "2h", 0.5, 0.5, 0.1128], ["In", "2h", 0.5, 0.5, 0.3705]], "relaxed_in": "r²SCAN", "starting_structure": "a calculated one from the Alexandria database"}, "values": {"magnetic_order": "ferromagnetic", "kind_of_order_is_decided_in_this_method": false, "net_moment_μB_per_formula_unit": 0.47, "magnetisation_T": 0.022, "site_moments_μB": {"La2": 0.11}, "spin_polarisation_at_fermi_level_percent": -4, "list_of_orders": [{"order": "parallel spins", "energy_meV_per_magnetic_atom": -1.8}, {"order": "no moments", "energy_meV_per_magnetic_atom": 0}]}, "ground_state": {"method": "r²SCAN", "program": "dft", "energy_above_hull_meV_per_atom": 21}, "notes_on_the_results": {"notes": ["By their coarse meshes of k-points, the list's energies can be several meV off.", "The polarisation is averaged over about 0.1 eV, and is negative since it favours the minority spin.", "The magnetic order is undecided, since the lowest states are too close to rank with confidence. One of them has no moments, and the values are for another. DFT often gives a metal weak moments that the real one lacks, so this one's may not be real.", "No state is clearly lower than this one, of those found from eight collinear starts. The list's distances and energies, per magnetic atom, are from rougher runs with fewer k-points, on the structure relaxed from parallel spins. With the full k-points, and relaxed only where that promised a gain, the best other state lies 0.6 meV per magnetic atom higher. One rougher run, whose opposed spins are slight within the atomic spheres, ended 1.8 meV per magnetic atom below parallel spins, and isn't counted among the other states. The atoms that count as magnetic here are 2/3 of the La."]}}